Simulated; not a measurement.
{"film": "Ir", "face": "Ir(211)", "precursor": "Ir(hfac)(CO)2", "co_reactants": ["SiH4"], "abbreviations": {"Hhfac": "hexafluoroacetylacetone (enol), C5H2O2F6", "hfac": "hexafluoroacetylacetonate, C5HO2F6"}, "about": "A calculated cycle of thermal atomic layer deposition (ALD), in growth on one face of the film itself, so it says nothing of nucleation on another material. Its values are calculated, and use a measurement only where they say so. The precursor and the process may never have been tried, and volatility wasn't calculated. * marks an adsorbed species, (g) a gas and (s) a solid. Formulas show which atoms are joined, and no multiple bonds.", "caveat": "In rev-vdW-DF2's tests of this slab with Cl, CO and an adatom, a finer k-mesh than the energies' moved an energy of adsorption by up to 0.008 eV (0.4%), a wider cell (where the site was the same) by 0.009 eV (0.5%), and more held layers by 0.02 eV (1.2%), where the percentages are of those energies' mean size.", "series": ["Thermal ALD on Ir(211) with SiH4, in which the metal's precursor changes", "Thermal ALD on Ir(211) from Ir(hfac)(CO)2, in which the co-reactant changes", "Thermal ALD from Ir(hfac)(CO)2 and SiH4, in which the film or its face changes"], "conditions": "Ir(hfac)(CO)2 at 10 Pa for 2 s, then SiH4 at 100 Pa for 10 s, each followed by 5 s in vacuum.", "method": {"slab": "The slab was cut from the crystal at rev-vdW-DF2's lattice (a = 3.859 Å), and is 8.5 Å thick, with its lowest 50% of atoms held. It has (111) terraces three atoms wide, between (100) steps.", "dft": "Plane-wave PAW DFT in our DFT code. Each adsorbed fragment and each step was calculated alone on a slab about 11 to 14 Å wide. Learned potentials proposed poses and paths, and rev-vdW-DF2 gave the structures and the adsorbates' harmonic vibrations. r²SCAN+rVV10, optB88-vdW and RPBE are single points on those. optB88-vdW is close kin to rev-vdW-DF2, so their agreement shows little. RPBE has no dispersion, and can leave a molecule unbound on those structures, which acts as a false barrier to its landing, so its kinetics means little for bulky precursors.", "network": "The steps were listed by rule: the loss of each ligand, the scissions of small fragments, chosen transfers of H and of ligands, and the ways to volatile products. A step outside that list may be faster. A metal complex or silane that any of our cycles doses is taken only in the pose in which it lands, even where a step makes it on the face. Some have a form that is lower by 0.2 to about 2 eV, so such a step can be far too slow. A larger ligand breaks down only by the one or two routes that a rough search with the learned potential PET-MAD found easiest, and takes H in one order. That choice matters: for one Ru precursor, adding other cycles' carbon fragments cut the growth 7 to 600 times, and the precursor's own deposition thousands of times.", "rates": "Harmonic transition-state theory, on the adsorbates' own modes less a saddle's lowest, with those under 50 cm⁻¹ raised to that, and ideal gases with their full entropy. There's no tunnelling, and equivalent paths count once. Diffusion and a molecule's landing in its adsorbed state are assumed to have no barrier. An atom joins or leaves a solid, with no barrier, as a bare adatom. On a flat face a lone one usually lies well above the solid, so the last ligand may leave more easily at a real step or island. A metal atom can also do so with one of the face's O, as at a kink, and in a further run with one halogen. Either can give etching, which may or may not be real. Where DFT's layers of a compound film's own elements, or of Al or Zn, gather into islands, atoms also pass straight between those and the solids, which can speed etching as well as growth, though a step's values are a lone adatom's. Other atoms first have to leave theirs.", "simulation": "Our own mean-field rate equations, with 15 sites a nm² and nothing fitted to measurements, ran from the clean face for up to 100 cycles. Residues can go on building up for thousands, so even a growth that isn't marked as still changing may later fall, or stop. By-products never return, one with a metal, Si or B but no C or H leaves no faster than its vapour pressure in that functional allows (where it isn't also a reactant, and the calculated solids and 100 Pa of O2 can make it up; RPBE's is often many powers of ten above the others', and can give false etching), and the face keeps its structure. In a cycle, residues stay on top and block the face, and a solid that their chemical potentials favour is only noted. The precursor was also run by itself, on the steps that all its cycles on this face share, and once more with its metal's carbides, nitrides, oxides and phosphides free to grow and one atomic layer of the film within reach. Any carbon of its own can also become graphite, with no barrier, in a third such run, and in no other. In those three its own O, and its N except on a nitride, are crowded as its other fragments are. No other solid has a surface of its own, so the model can miss the growth of an oxide that ends a real window. The cycles ended sooner only where they repeated exactly, or were very slow to integrate. Any others are marked as still changing if their deposit varied by over 5% plus 0.005 atoms a nm² in the last 30, unless they swing. A swing's mean can depend on the time steps. Si or B that nothing takes up stays adsorbed, so its dose limits itself by assumption. Bare foreign adatoms that are under 1e-20 a site name no solid, unless the face also holds islands of them, or bare carbon chains.", "crowding": "A fragment's binding weakens as in DFT's layers of it, or of one with the same two or more atoms other than H, and steeply beyond the densest, which a small cell can make too sharp for a large ligand. Any other, and NH3, is raised by the layer's spreading pressure times its van der Waals footprint, and if it's volatile by at most its binding. Any attraction in DFT's layers is left out, unless single atoms gather into islands. A gas with a calculated vapour pressure counts as volatile above 1e-4 Pa, a sharp switch that can itself start or stop the growth. Only this cycle's own layers lend their curves, so another cycle on this face may crowd the same fragment differently. A molecule that may lie on top of the layer takes almost no room, so one that evaporates slowly can pile up past a layer. A metal complex's saddle is raised as its reactants are, and any other by the mean of its two sides. There are no hydrogen bonds between unlike species, so NH3 and H2O are hindered too much. In 5678 of our rev-vdW-DF2 calculations of a fragment or a saddle in a layer of another, made after this rule was chosen, the mean rise was 0.52 eV, and 0.80 eV by this rule, whose mean error was 0.50 eV (77% of the rises' mean size). 40% of those layers were of O, CO, Cl or F, and 75% on pure metals. A full layer can jam, since a step's products need their whole size in it, which can give a false lack of growth. Growth can be very sensitive to those sizes: making one residue 7% smaller cut one cycle's a hundredfold, and giving fragments that differ only in H their own sizes, in place of one, moved some onsets by over 200 K, in several functionals alike. The model also assumes that H crowds only H, that bare metal atoms crowd only each other, that a co-reactant's own O, N, halogen, Si, B, Al or Zn species crowd only each other (but for O beside a halide or oxide precursor), and that all the rest crowd each other. In DFT's layers those groups do crowd each other. The assumption stands in for a real layer's defects and for reactions on top of it, so the groups' amounts can add up to more than a real face holds. One further run has a single group. Where a layer was calculated in two cells, and its lone fragment binds more strongly in the wider one than in the narrower, that gain is left out, as is any smaller repulsion."}, "checks_against_measurements": ["This model missed our pass mark against published processes (70% of each outcome right, and temperatures within 50 K, better than guessing their median and 75% in order). So did an earlier version, whose cases guided its changes. It ran at its own doses, on flat faces, and is fitted to no case, but wasn't built blind to any. Growth counted, self-limited or not, at any temperature that the paper tried, unless one foreign solid stayed favoured. The figures are rev-vdW-DF2's. Its new cases are too few for a pass. Of 6 processes that grew the metal, it grew it in 3, but all of those are just old cases with one more dose. In 6 that grew an oxide or a nitride, it grew no metal, but nothing else either. For 7 precursors, its temperatures of decomposition were a mean 219 K from the published ones (42% of the absolute temperature; +162 K with its sign), or 120 K (23%; +40 K) if their carbon can become graphite, against 85 K for guessing their median. Many of the published ones are only upper bounds, and one is disputed. On the old cases, which are no test of the changes, it grew the metal in 19 of the 24 that did (RPBE in 4, and rev-vdW-DF2 in 2 if every adsorbate crowds every other), and wrongly in 3 of the 11 that didn't. It was off by 78 K (16%; +58 K) in 18 lowest reported temperatures of growth, against 47 K for guessing, and by 267 K (50%; +255 K) in 8 of decomposition, or 126 K (24%; +37 K) with graphite, against 86 K. Temperatures outside 50 to 650 °C count as those ends, and without graphite 9 of the 15 precursors didn't decompose below 650 °C. Most of the processes that grew the metal burn the ligands of Ru, Rh or Ir, and none confirms the model's growth from a chloride, or of a silicide or an aluminide.", "Against the tabulated enthalpies of 26 whole reactions of 12 precursors (halides, carbonyls and RuO₄), for each molecule of precursor, the mean absolute error was 1.57 eV (47% of the mean size) in rev-vdW-DF2, 1.59 (47%) in r²SCAN+rVV10, 1.94 (57%) in optB88-vdW and 1.76 (52%) in RPBE. Every one was too far uphill in every method, so the methods' spread doesn't show this error. VASP repeated three of them in all but RPBE, and was a further 0.05 to 0.36 eV uphill (2% to 13% of the error). In rev-vdW-DF2, 93 differences between them of over 0.3 eV (5.1 on average) were 15% off, and 95% had the right sign. So rev-vdW-DF2 missed our pass mark (0.5 eV and 15%). For 3 that burn two precursors' ligands, the mean absolute error was 5.53 eV (8.9% of the mean size) in rev-vdW-DF2, 4.46 (7.1%) in r²SCAN+rVV10, 5.67 (9.1%) in optB88-vdW and 4.88 (7.8%) in RPBE. So rev-vdW-DF2 missed our pass mark (the same).", "Against 15 barriers of small molecules on Ru, Rh, Ir and NiAl, derived from measurements (three are those of functionals that match molecular beams, one of them RPBE), the mean absolute error was 0.41 eV (46% of the mean size) in rev-vdW-DF2, 0.50 (55%) in r²SCAN+rVV10, 0.35 (39%) in optB88-vdW and 0.16 (18%) in RPBE. On average rev-vdW-DF2 put the 7 from the gas 0.56 eV (77%) too low, the 5 splittings on the surface 0.29 eV (31%) too low and the 3 recombinations 0.28 eV (22%) too high. In rev-vdW-DF2, 29 differences between them of over 0.2 eV (0.87 on average) were 58% off, and 86% had the right sign. So rev-vdW-DF2 missed our pass mark (0.2 eV and 25%, with differences under 50% off and 85% right in sign). RPBE met it. Trends between faces are barely tested. No measured case had a halogen, a precursor or a large ligand, or was on Mo or a silicide.", "Against 9 binding energies of H, O and small molecules on Ru, Rh and Ir, derived from measurements, the mean absolute error was 0.33 eV (29% of the mean size) in rev-vdW-DF2, 0.49 (43%) in r²SCAN+rVV10, 0.33 (29%) in optB88-vdW and 0.29 (25%) in RPBE. In rev-vdW-DF2, all of them were too strong. RPBE's error is mostly that of NH₃ and two alkanes, which it binds too weakly or not at all. In rev-vdW-DF2, 7 differences between them of over 0.2 eV (0.61 on average) were 25% off, and 100% had the right sign. So rev-vdW-DF2 missed our pass mark (0.2 eV and 25%, with differences under 50% off and 85% right in sign). Trends between faces are barely tested. No measured case had a halogen, a precursor or a large ligand, or was on Mo or a compound."], "this_network": {"fragments": 69, "steps": {"with a saddle": 92, "with no saddle on their lowest proposed path": 3, "with an estimated top": 2, "dropped, since a fragment of theirs falls apart by itself": 3}, "layers": 14}, "how_steps_are_given": "Each functional's list is the reaction energy and the barrier (electronic, in eV), and log10 of the rate constant per second at 200, 300 and 400 °C. All are for the bare face, and count from reactants that lie apart, so crowding changes them. A rate is the constant times each reactant's coverage, and a landing's is for one site at its dose's pressure. The bonds and the prefactor are rev-vdW-DF2's, and the prefactor goes with the electronic barrier at 300 °C. The lists of fastest steps rank only scissions, chosen transfers and desorption, and not additions or most other reverse steps, which may be faster.", "cycle": {"simulation": "rev-vdW-DF2's at 400 °C", "outcome": "no growth of Ir, with solid SiC favoured", "route": "A closed route for one unit of film, which doesn't run at any useful rate. It's pieced together from the commonest steps in any of that simulation's cycles, with a preference for taking up a co-reactant and for ordinary by-products.", "net": {"reaction": "Ir(hfac)(CO)2(g) + 1/2 SiH4(g) → Ir(s) + 1/2 SiH3OC(CF3)(CHC(CF3)(O))(g) + 1/2 Hhfac(g) + 2 CO(g)", "electronic energy, and free energy at 200, 300 and 400 °C with each gas at 1 bar, in eV": {"rev-vdW-DF2": [0.97, -0.25, -0.49, -0.73], "r²SCAN+rVV10": [1.05, -0.17, -0.41, -0.64], "optB88-vdW": [1.04, -0.18, -0.42, -0.66], "RPBE": [1.18, -0.04, -0.28, -0.52]}, "agreement": "The functionals agree on the sign at 300 °C, where they differ by up to 0.21 eV, or 52% of its mean size.", "by_other_methods": {"about": "Enthalpy at 298 K, partly from measurement. The gases and the solid's free atoms are in each method, in Gaussians, with rev-vdW-DF2's vibrations. The atoms condense by their elements' measured enthalpies of sublimation (CRC Handbook, 2000), and a compound forms from its elements in rev-vdW-DF2. It has no spin–orbit coupling, whose lowering of a heavy atom would put deposition further downhill. No rate or simulation uses it. Against the tabulated enthalpies of 12 reductions of gaseous halides and oxides by H₂, the mean absolute error was 0.46 eV (20% of the mean size) in ωB97M-V, 0.55 (23%) in ωB97M(2) and 0.35 (15%) in CCSD(T). So ωB97M-V missed our pass mark (0.5 eV and 15%). On the 26 reactions by which the slabs' methods were checked, the mean absolute error was 0.72 eV (21% of the mean size) in ωB97M-V, 0.85 (25%) in ωB97M(2) and 0.32 (9.4%) in CCSD(T). On the 3 that burn ligands, the mean absolute error was 1.68 eV (2.7% of the mean size) in ωB97M-V, 1.68 (2.7%) in ωB97M(2) and 0.32 (2.1%) in CCSD(T) (on the 1 that gave a value). No scored case had Rh or Ir.", "enthalpy_at_25_°C_eV": {"CCSD(T)": 0.6, "ωB97M-V": 0.26, "ωB97M(2)": 1.06}}}, "doses": [{"dose": "Ir(hfac)(CO)2", "sum": "Ir(hfac)(CO)2(g) + 1/4 C2* → Ir(s) + 1/2 Hhfac(g) + CC(CF3)O* + 2 CO(g)", "steps": [{"step": "Ir(hfac)(CO)2(g) → Ir(hfac)(CO)2*", "rev-vdW-DF2": [-4.2, 0.0, 3.6, 3.5, 3.5], "r²SCAN+rVV10": [-5.01, 0.0, 3.6, 3.5, 3.5], "optB88-vdW": [-4.12, 0.0, 3.6, 3.5, 3.5], "RPBE": [-1.64, 0.0, 3.6, 3.5, 3.5]}, {"step": "Ir(hfac)(CO)2* → Ir(CO)2* + hfac*", "rev-vdW-DF2": [-0.79, 0.31, 9.7, 10.3, 10.8], "r²SCAN+rVV10": [-0.79, 0.34, 9.4, 10.0, 10.5], "optB88-vdW": [-0.74, 0.26, 10.2, 10.8, 11.1], "RPBE": [-1.18, 0.08, 12.2, 12.4, 12.5], "bonds_at_the_saddle": "Ir–O 3.08 Å", "log10_prefactor": 13.0}, {"step": "hfac* → CHC(CF3)O* + CF3CO*", "times": "1/2", "rev-vdW-DF2": [-0.48, 0.61, 7.0, 8.1, 8.9], "r²SCAN+rVV10": [-0.49, 0.65, 6.6, 7.7, 8.6], "optB88-vdW": [-0.47, 0.59, 7.2, 8.3, 9.0], "RPBE": [-0.75, 0.59, 7.1, 8.2, 9.0], "bonds_at_the_saddle": "C–C 2.08 Å", "log10_prefactor": 13.4}, {"step": "CHC(CF3)O* → CF3CO* + CH*", "times": "1/2", "rev-vdW-DF2": [-0.52, 0.89, 4.3, 5.9, 7.0], "r²SCAN+rVV10": [-0.63, 0.89, 4.3, 5.8, 6.9], "optB88-vdW": [-0.47, 0.96, 3.5, 5.2, 6.4], "RPBE": [-0.51, 1.02, 2.9, 4.7, 5.9], "bonds_at_the_saddle": "C–C 1.81 Å", "log10_prefactor": 13.7}, {"step": "Ir(CO)2* → Ir(CO)* + CO*", "rev-vdW-DF2": [-0.34, 0.08, 12.1, 12.2, 12.3], "r²SCAN+rVV10": [-0.41, 0.05, 12.3, 12.4, 12.5], "optB88-vdW": [-0.35, 0.06, 12.2, 12.3, 12.4], "RPBE": [-0.48, 0.05, 12.4, 12.5, 12.5], "bonds_at_the_saddle": "Ir–C 2.37 Å", "log10_prefactor": 12.9}, {"step": "Ir(CO)* → Ir* + CO*", "rev-vdW-DF2": [-0.03, 0.45, 8.0, 8.8, 9.3], "r²SCAN+rVV10": [-0.07, 0.46, 7.9, 8.7, 9.3], "optB88-vdW": [-0.03, 0.46, 7.8, 8.6, 9.2], "RPBE": [-0.01, 0.52, 7.1, 8.1, 8.8], "bonds_at_the_saddle": "Ir–C 2.41 Å", "log10_prefactor": 12.7}, {"step": "C2* → 2 C*", "times": "1/4", "rev-vdW-DF2": [0.08, 1.48, -2.5, 0.2, 2.1], "r²SCAN+rVV10": [-0.02, 1.49, -2.6, 0.1, 2.1], "optB88-vdW": [0.02, 1.42, -1.9, 0.7, 2.6], "RPBE": [0.0, 1.43, -2.0, 0.6, 2.5], "bonds_at_the_saddle": "C–C 2.25 Å", "log10_prefactor": 13.2}, {"step": "CO* → CO(g)", "times": "2", "rev-vdW-DF2": [2.45, 2.45, -9.7, -5.3, -2.3], "r²SCAN+rVV10": [2.71, 2.71, -12.5, -7.6, -4.2], "optB88-vdW": [2.4, 2.4, -9.1, -4.8, -1.9], "RPBE": [2.14, 2.14, -6.4, -2.6, 0.1], "log10_prefactor": 16.2}, {"step": "CH* → C* + H*", "times": "1/2", "rev-vdW-DF2": [0.05, 0.94, 4.4, 6.0, 7.1], "r²SCAN+rVV10": [-0.08, 0.89, 4.9, 6.4, 7.4], "optB88-vdW": [0.09, 0.99, 3.9, 5.5, 6.7], "RPBE": [0.12, 0.99, 3.9, 5.5, 6.7], "bonds_at_the_saddle": "C–H 1.51 Å", "log10_prefactor": 14.2}, {"step": "hfac* + H* → Hhfac*", "times": "1/2", "rev-vdW-DF2": [0.41, 1.19, 0.4, 2.5, 4.0], "r²SCAN+rVV10": [0.41, 1.28, -0.5, 1.8, 3.4], "optB88-vdW": [0.39, 1.23, 0.1, 2.3, 3.8], "RPBE": [0.55, 1.62, -4.2, -1.2, 0.9], "bonds_at_the_saddle": "O–H 1.47 Å", "log10_prefactor": 13.0}, {"step": "Hhfac* → Hhfac(g)", "times": "1/2", "rev-vdW-DF2": [2.42, 2.42, -6.1, -1.8, 1.3], "r²SCAN+rVV10": [3.05, 3.05, -12.9, -7.3, -3.5], "optB88-vdW": [2.45, 2.45, -6.5, -2.1, 1.0], "RPBE": [0.77, 0.77, 11.4, 12.7, 13.1], "log10_prefactor": 19.5}, {"step": "CF3CO* + C* → CC(CF3)O*", "rev-vdW-DF2": [0.24, 1.22, 0.0, 2.2, 3.8], "r²SCAN+rVV10": [0.3, 1.29, -0.8, 1.6, 3.2], "optB88-vdW": [0.3, 1.25, -0.3, 1.9, 3.6], "RPBE": [0.61, 1.48, -2.7, 0.0, 1.9], "bonds_at_the_saddle": "C–C 2.24 Å", "log10_prefactor": 12.9}, {"step": "Ir* → Ir(s)", "reaction_energy_eV": {"rev-vdW-DF2": -0.52, "r²SCAN+rVV10": -0.51, "optB88-vdW": -0.49, "RPBE": -0.47}}]}, {"dose": "SiH4", "sum": "CC(CF3)O* + 1/2 SiH4(g) → 1/2 SiH3OC(CF3)(CHC(CF3)(O))(g) + 1/4 C2*", "steps": [{"step": "CC(CF3)O* → CF3CO* + C*", "rev-vdW-DF2": [-0.24, 0.98, 3.0, 4.8, 6.0], "r²SCAN+rVV10": [-0.3, 1.0, 2.8, 4.6, 5.9], "optB88-vdW": [-0.3, 0.95, 3.3, 5.0, 6.2], "RPBE": [-0.61, 0.87, 4.1, 5.7, 6.8], "bonds_at_the_saddle": "C–C 2.24 Å", "log10_prefactor": 13.3}, {"step": "SiH4(g) → SiH2* + 2 H*", "times": "1/2", "note": "No minimum was found for SiH4*, whose pieces stand for it.", "rev-vdW-DF2": [-3.43, 0.0, 5.2, 5.1, 5.1], "r²SCAN+rVV10": [-3.93, 0.0, 5.2, 5.1, 5.1], "optB88-vdW": [-3.25, 0.0, 5.2, 5.1, 5.1], "RPBE": [-2.74, 0.0, 5.2, 5.1, 5.1]}, {"step": "C* + H* → CH*", "times": "1/2", "rev-vdW-DF2": [-0.05, 0.89, 3.9, 5.6, 6.7], "r²SCAN+rVV10": [0.08, 0.97, 3.1, 4.9, 6.1], "optB88-vdW": [-0.09, 0.9, 3.8, 5.5, 6.7], "RPBE": [-0.12, 0.87, 4.1, 5.7, 6.9], "bonds_at_the_saddle": "C–H 1.51 Å", "log10_prefactor": 13.4}, {"step": "CF3CO* + CH* → CHC(CF3)O*", "times": "1/2", "rev-vdW-DF2": [0.52, 1.4, -2.1, 0.5, 2.3], "r²SCAN+rVV10": [0.63, 1.52, -3.3, -0.5, 1.4], "optB88-vdW": [0.47, 1.43, -2.4, 0.3, 2.1], "RPBE": [0.51, 1.54, -3.5, -0.7, 1.3], "bonds_at_the_saddle": "C–C 1.81 Å", "log10_prefactor": 12.9}, {"step": "CHC(CF3)O* + CF3CO* → hfac*", "times": "1/2", "rev-vdW-DF2": [0.48, 1.09, 1.0, 3.0, 4.5], "r²SCAN+rVV10": [0.49, 1.14, 0.5, 2.6, 4.1], "optB88-vdW": [0.47, 1.05, 1.4, 3.4, 4.8], "RPBE": [0.75, 1.34, -1.6, 0.9, 2.6], "bonds_at_the_saddle": "C–C 2.08 Å", "log10_prefactor": 12.6}, {"step": "hfac* + SiH2* → SiH2OC(CF3)(CHC(CF3)(O))*", "times": "1/2", "rev-vdW-DF2": [0.06, 1.19, -0.1, 2.1, 3.6], "r²SCAN+rVV10": [0.0, 1.21, -0.4, 1.9, 3.5], "optB88-vdW": [-0.01, 1.14, 0.5, 2.6, 4.0], "RPBE": [0.45, 1.51, -3.5, -0.7, 1.2], "bonds_at_the_saddle": "O–Si 2.74 Å", "log10_prefactor": 12.5}, {"step": "SiH2OC(CF3)(CHC(CF3)(O))* + H* → SiH3OC(CF3)(CHC(CF3)(O))*", "times": "1/2", "rev-vdW-DF2": [1.78, 1.81, -6.7, -3.2, -0.8], "r²SCAN+rVV10": [2.02, 2.06, -9.5, -5.5, -2.7], "optB88-vdW": [1.64, 1.68, -5.4, -2.1, 0.1], "RPBE": [1.55, 1.55, -4.0, -1.0, 1.1], "bonds_at_the_saddle": "Si–H 1.50 Å", "log10_prefactor": 12.6}, {"step": "SiH3OC(CF3)(CHC(CF3)(O))* → SiH3OC(CF3)(CHC(CF3)(O))(g)", "times": "1/2", "rev-vdW-DF2": [2.66, 2.66, -8.4, -3.6, -0.2], "r²SCAN+rVV10": [3.29, 3.29, -15.1, -9.1, -4.9], "optB88-vdW": [2.72, 2.72, -9.1, -4.1, -0.7], "RPBE": [0.75, 0.75, 11.8, 13.1, 13.1], "log10_prefactor": 19.8}, {"step": "2 C* → C2*", "times": "1/4", "rev-vdW-DF2": [-0.08, 1.4, -1.5, 1.1, 2.9], "r²SCAN+rVV10": [0.02, 1.51, -2.7, 0.1, 2.1], "optB88-vdW": [-0.02, 1.4, -1.5, 1.1, 2.9], "RPBE": [0.0, 1.43, -1.9, 0.8, 2.6], "bonds_at_the_saddle": "C–C 2.25 Å", "log10_prefactor": 13.4}]}]}, "competing_reactions": {"fastest_steps_of_each_reactant_and_ligand": {"Ir(hfac)(CO)2*": [{"step": "Ir(hfac)(CO)2* → Ir(hfac)(CO)* + CO*", "rev-vdW-DF2": [-0.77, 0.02, 12.7, 12.8, 12.8], "r²SCAN+rVV10": [-0.87, 0.01, 12.8, 12.8, 12.8], "optB88-vdW": [-0.74, 0.01, 12.8, 12.8, 12.8], "RPBE": [-0.8, 0.0, 12.9, 12.9, 12.9], "bonds_at_the_saddle": "Ir–C 2.30 Å", "log10_prefactor": 12.9}, {"step": "Ir(hfac)(CO)2* → Ir(CO)2* + hfac*", "values": "as above"}, {"step": "Ir(hfac)(CO)2* + H* → Ir(CO)2* + Hhfac*", "note": "Its top isn't a converged saddle, but is held where a learned potential's was.", "rev-vdW-DF2": [-0.38, 1.29, -0.1, 2.3, 3.9], "r²SCAN+rVV10": [-0.37, 1.4, -1.4, 1.2, 3.1], "optB88-vdW": [-0.34, 1.28, -0.1, 2.3, 4.0], "RPBE": [-0.63, 1.22, 0.6, 2.9, 4.5], "log10_prefactor": 13.6}, {"step": "Ir(hfac)(CO)2* → Ir(hfac)(CO)2(g)", "rev-vdW-DF2": [4.2, 4.2, -26.5, -18.7, -13.3], "r²SCAN+rVV10": [5.01, 5.01, -35.1, -25.8, -19.3], "optB88-vdW": [4.12, 4.12, -25.7, -18.0, -12.7], "RPBE": [1.64, 1.64, 0.7, 3.8, 5.9], "log10_prefactor": 18.2}], "CO*": [{"step": "CO* → CO(g)", "values": "as above"}, {"step": "CO* → C* + O*", "rev-vdW-DF2": [0.77, 2.07, -9.9, -6.1, -3.5], "r²SCAN+rVV10": [0.7, 2.1, -10.2, -6.4, -3.7], "optB88-vdW": [0.83, 2.17, -11.0, -7.0, -4.3], "RPBE": [1.08, 2.54, -14.8, -10.2, -7.0], "bonds_at_the_saddle": "C–O 1.97 Å", "log10_prefactor": 12.1}], "hfac*": [{"step": "hfac* → CHC(CF3)O* + CF3CO*", "values": "as above"}, {"step": "hfac* → CF3C(O)CC(CF3)O* + H*", "rev-vdW-DF2": [-0.26, 0.77, 5.7, 7.0, 7.9], "r²SCAN+rVV10": [-0.3, 0.81, 5.4, 6.7, 7.7], "optB88-vdW": [-0.25, 0.8, 5.5, 6.8, 7.7], "RPBE": [-0.39, 0.68, 6.7, 7.8, 8.6], "bonds_at_the_saddle": "C–H 1.44 Å", "log10_prefactor": 13.8}]}, "the_precursor_alone": {"about": "One dose and purge of the precursor on the clean face at 400 °C, in rev-vdW-DF2's simulation.", "gases_given_off_less_taken_up_per_nm2": {"CO(g)": 12, "Ir(hfac)(CO)2(g)": -4.1, "CF3CHO(g)": 3.6, "HF(g)": 0.49, "CF2CO(g)": 0.21}, "left_on_each_nm2": {"CF*": 4.2, "CF2*": 4.2, "F*": 0.17}, "one_of_its_routes": "Ir(hfac)(CO)2(g) → Ir(s) + CF3CHO(g) + 3 CO(g) + CF2* + CF*", "steps": [{"step": "Ir(hfac)(CO)2(g) → Ir(hfac)(CO)2*", "values": "as above"}, {"step": "Ir(hfac)(CO)2* → Ir(hfac)(CO)* + CO*", "values": "as above"}, {"step": "Ir(hfac)(CO)* → Ir(CO)* + hfac*", "note": "Its lowest proposed path had no saddle. Any further barrier is the height of a pose on that path over the lowest one.", "rev-vdW-DF2": [-0.36, 0.26, 11.0, 11.6, 12.0], "r²SCAN+rVV10": [-0.33, 0.28, 10.8, 11.4, 11.9], "optB88-vdW": [-0.35, 0.17, 11.9, 12.4, 12.7], "RPBE": [-0.86, 0.0, 13.0, 13.1, 13.1], "log10_prefactor": 13.9}, {"step": "hfac* → CHC(CF3)O* + CF3CO*", "values": "as above"}, {"step": "CHC(CF3)O* → CF3CO* + CH*", "values": "as above"}, {"step": "CF3CO* → CF2CO* + F*", "rev-vdW-DF2": [-0.2, 1.14, 1.5, 3.5, 5.0], "r²SCAN+rVV10": [-0.41, 1.23, 0.5, 2.8, 4.3], "optB88-vdW": [-0.12, 1.12, 1.7, 3.7, 5.2], "RPBE": [0.47, 1.28, 0.0, 2.3, 3.9], "bonds_at_the_saddle": "C–F 2.07 Å", "log10_prefactor": 13.6}, {"step": "CF2CO* → CF2* + CO*", "rev-vdW-DF2": [-1.67, 0.18, 13.0, 13.1, 13.1], "r²SCAN+rVV10": [-1.66, 0.35, 11.3, 11.9, 12.4], "optB88-vdW": [-1.76, 0.07, 13.0, 13.1, 13.1], "RPBE": [-2.33, 0.0, 13.0, 13.1, 13.1], "bonds_at_the_saddle": "C–C 1.80 Å", "log10_prefactor": 14.6}, {"step": "Ir(CO)* → Ir* + CO*", "values": "as above"}, {"step": "CO* → CO(g)", "times": "3", "values": "as above"}, {"step": "CH* → C* + H*", "values": "as above"}, {"step": "CF3CO* + H* → CF3CHO*", "rev-vdW-DF2": [0.56, 0.82, 4.2, 5.7, 6.8], "r²SCAN+rVV10": [0.65, 0.85, 3.8, 5.4, 6.5], "optB88-vdW": [0.49, 0.82, 4.1, 5.6, 6.7], "RPBE": [0.64, 0.9, 3.2, 4.9, 6.1], "bonds_at_the_saddle": "C–H 1.44 Å", "log10_prefactor": 12.9}, {"step": "CF3CHO* → CF3CHO(g)", "rev-vdW-DF2": [1.89, 1.89, -1.5, 1.9, 4.2], "r²SCAN+rVV10": [2.22, 2.22, -5.0, -1.0, 1.7], "optB88-vdW": [1.92, 1.92, -1.7, 1.7, 4.0], "RPBE": [1.03, 1.03, 7.7, 9.5, 10.7], "log10_prefactor": 18.5}, {"step": "C* + F* → CF*", "rev-vdW-DF2": [0.16, 1.2, 0.4, 2.6, 4.1], "r²SCAN+rVV10": [0.34, 1.38, -1.5, 1.0, 2.8], "optB88-vdW": [0.21, 1.28, -0.4, 1.9, 3.6], "RPBE": [0.08, 1.3, -0.7, 1.7, 3.4], "bonds_at_the_saddle": "C–F 1.88 Å", "log10_prefactor": 13.1}, {"step": "Ir* → Ir(s)", "values": "as above"}]}, "by_thermodynamics": {"about": "Each reactant's most favourable overall reaction by itself or with the film, whatever its rate, among the calculated solids and this network's gases, by rev-vdW-DF2's free energy at 300 °C.", "Ir(hfac)(CO)2": {"reaction": "Ir(hfac)(CO)2(g) → 5/6 IrF6(s) + 1/6 Ir(s) + 5 C(s) + 2 CO2(g) + HF(g)", "electronic energy, and free energy at 200, 300 and 400 °C with each gas at 1 bar, in eV": {"rev-vdW-DF2": [-0.59, -1.8, -2.03, -2.26], "r²SCAN+rVV10": [-0.62, -1.82, -2.05, -2.28], "optB88-vdW": [-0.9, -2.1, -2.33, -2.56], "RPBE": [0.02, -1.19, -1.42, -1.65]}, "agreement": "The functionals agree on the sign at 300 °C, where they differ by up to 0.91 eV, or 46% of its mean size."}, "SiH4": {"reaction": "3 Ir(s) + SiH4(g) → Ir3Si(s) + 2 H2(g)", "electronic energy, and free energy at 200, 300 and 400 °C with each gas at 1 bar, in eV": {"rev-vdW-DF2": [-1.64, -2.15, -2.25, -2.35], "r²SCAN+rVV10": [-1.76, -2.28, -2.37, -2.47], "optB88-vdW": [-1.45, -1.97, -2.06, -2.16], "RPBE": [-1.46, -1.98, -2.08, -2.18]}, "agreement": "The functionals agree on the sign at 300 °C, where they differ by up to 0.31 eV, or 14% of its mean size."}}, "decomposition_in_the_gas": {"method": "Single points in Gaussian bases in our DFT code, on PBE0-D3(BJ) structures, for the single steps that a search with the learned potential OrbMol-v2 found likeliest. Saddles have transition-state theory's rates, and bonds that break without one a ceiling, from rejoining at every collision. The rates are for 10 Pa of the vapour in 100 Pa of N2, and are forward ones alone, so less is lost where the products rejoin. Surfaces, chains and routes of several steps aren't counted, and can be far faster. Against 5 measured rates of silanes' and aluminium alkyls' eliminations at high pressure, the rates were off by a mean factor of 18.1 in ωB97M-V, 19.8 in PBE0-D3(BJ) and 86.0 in r²SCAN-D4. As free-energy barriers, in ωB97M-V, 8 differences between them of over 0.2 eV (0.68 on average) were 29% off, and 100% had the right sign. So ωB97M-V missed our pass mark (tenfold, with differences under 50% off and 85% right in sign). No transition metal's rate was checked, nor the slowing at low pressure. These rates aren't in the simulation.", "Ir(hfac)(CO)2": {"fastest_at_400_°C": "Ir(hfac)(CO)2 → Ir(hfac)(CO) + CO", "log10 of a ceiling on the calculated channels' forward rate per second at 200, 300 and 400 °C": {"ωB97M-V": [-11.9, -6.6, -2.9], "PBE0-D3(BJ)": [-14.6, -9.0, -4.9], "r²SCAN-D4": [-12.3, -7.7, -4.5], "ωB97M(2)": [-13.8, -8.2, -4.3], "CCSD(T)": [-13.0, -7.5, -3.6]}}, "SiH4": {"fastest_at_400_°C": "SiH4 → SiH2 + H2", "doubts": ["This molecule is one of the check's. At 837 °C and high pressure, ωB97M-V's rate for single molecules is 7.4 times too slow."], "log10 of the calculated channels' forward rate per second at 200, 300 and 400 °C": {"ωB97M-V": [-13.9, -9.4, -6.3], "PBE0-D3(BJ)": [-14.8, -10.2, -6.9], "r²SCAN-D4": [-15.2, -10.5, -7.2], "ωB97M(2)": [-14.9, -10.2, -7.0], "CCSD(T)": [-14.4, -9.8, -6.7]}}}}, "simulated_growth": {"about": "Simulated every 25 °C. Growth is the metal's atoms a nm² in the last cycle, and counts from 0.15. It's unlimited, as in chemical vapour deposition, if it's over 30 or if a dose of the precursor by itself still deposits over a quarter as much after 200 to 1,900 s of it, on the shared steps, which lack any traps or routes that this cycle's add. That deposit may then still be changing, by tenfold or more. What one reactant deposits otherwise is named at about that share, and etching is a net loss of the metal. Such rates assume an endless supply of gas. Self-limited growth needn't be saturated, since the cycle may clear the residues that stop a reactant by itself. A window is where growth is self-limited, the metal's share of the deposit is within 9 at.% of the film's, the precursor doesn't go on depositing with its residues, and no foreign solid is named. One is named only if it's favoured at the end of every dose (in unlimited growth, of the precursor's), among the elements and the incomplete set of compounds, nearly all binary, that were calculated. The face also has to hold over one atom a nm² of each of its foreign elements, even if only in whole ligands, so a solid may be favoured within a window too. Of several, the one that gains most for each of its atoms is named, though another may be more stable. All four functionals put every checked deposition from a halide, a carbonyl or RuO4 too far uphill, by about half of its enthalpy's mean size, so a lack of growth, or etching, may be false even where they agree.", "doubt": "In the model all sites are alike, and each fragment and top has the best place that was found, so on this face every site can act as the step's edge, and the terraces have no paths of their own. As the precursor lands, a ligand already lets go of much of its hold on the metal, so its binding includes that, and its first barriers aren't those of the whole molecule. Whether a search finds such a form is partly chance, and can make similar precursors' binding differ by over 2 eV. The precursor's carbon has no sink in the model's main runs, so any that stays shuts the face, and limits the growth by assumption. A lack of deposition by the precursor alone, or a window's upper end, is therefore no sign that it's stable. In the other limit, if its carbon can also become graphite with no barrier, which may be too easy, the precursor alone still stops up to 650 °C in rev-vdW-DF2. Other residues, or fragments that don't reach bare C, can still shut the face, so that is no sign of stability either.", "rev-vdW-DF2": {"outcomes": {"50 to 200 °C": "no growth of Ir, with solid SiC favoured", "225 to 350 °C": "no growth of Ir, with solid Ir3Si5 favoured", "375 to 650 °C": "no growth of Ir, with solid SiC favoured"}, "°C": [100, 150, 200, 250, 300, 350, 400], "Ir in a cycle": [0, 0, 0, 0, 0, 0, 0], "Ir from the precursor alone, with no sink for its carbon": [0, 0, 0, 0, 0, 0, 0], "Ir from the precursor alone, if its residues can form solids, and its carbon graphite, with no barrier": [0, 0, 0, 0, 0, 0, 0], "still_changing_in_the_last_cycle": "100 °C", "C left in broken ligands by its first dose": [8.4, 11, 11, 11, 12, 10, 8.4], "at_400_°C_where_the_cycles_give_no_growth": {"left_on_each_nm2": {"Si*": 17, "CF*": 8.0, "C2*": 1.2}, "most_limiting_step": "The face is still slowly filling with C, of which the doses remove less than they bring."}}, "r²SCAN+rVV10": {"outcomes": {"50 °C": "no growth of Ir, with solid Ir3Si4 favoured", "75 to 300 °C": "no growth of Ir, with solid SiC favoured", "325 to 375 °C": "no growth of Ir, with solid Ir3Si5 favoured", "400 to 650 °C": "no growth of Ir, with solid SiC favoured"}, "°C": [100, 150, 200, 250, 300, 350, 400], "Ir in a cycle": [0.0054, 0, 0.0099, 0, 0, 0, 0], "Ir from the precursor alone, with no sink for its carbon": [0, 0, 0.023, 0, 0, 0, 0], "Ir from the precursor alone, if its residues can form solids, and its carbon graphite, with no barrier": [0, 0, 0.015, 0, 0, 0, 0], "C left in broken ligands by its first dose": [8.4, 8.8, 12, 11, 12, 12, 10], "at_400_°C_where_the_cycles_give_no_growth": {"left_on_each_nm2": {"Si*": 17, "CF*": 7.3, "C2*": 0.79, "CC(CF3)O*": 0.68}, "most_limiting_step": "None was confirmed. Making SiH4(g) → SiH2* + 2 H* ten times faster both ways raises the growth a few cycles later from 0.00031 to 0.00058, the most of 1 tried that pile up no residue, but that gain fades. Over the last 20 of 200 more cycles the mean growth is 0.00017 with that haste, and 0.00012 without. No other step was followed so long."}}, "optB88-vdW": {"outcomes": {"50 to 175 °C": "no growth of Ir, with solid SiC favoured", "200 to 300 °C": "no growth of Ir, with solid Ir3Si4 favoured", "325 to 650 °C": "no growth of Ir, with solid SiC favoured"}, "°C": [100, 150, 200, 250, 300, 350, 400], "Ir in a cycle": [0, 0, 0, 0, 0, 0, 0], "Ir from the precursor alone, with no sink for its carbon": [0, 0, 0, 0, 0, 0, 0], "Ir from the precursor alone, if its residues can form solids, and its carbon graphite, with no barrier": [0, 0, 0, 0, 0, 0, 0], "C left in broken ligands by its first dose": [8.4, 12, 11, 10, 10, 8.2, 8.3], "at_400_°C_where_the_cycles_give_no_growth": {"left_on_each_nm2": {"Si*": 17, "CF*": 8.6, "C2*": 0.89}, "most_limiting_step": "The face is still slowly filling with C and F, of which the doses remove less than they bring."}}, "RPBE": {"outcomes": {"50 to 100 °C": "no growth of Ir, with solid Ir3Si4 favoured", "125 °C": "no growth of Ir, with solid Ir4Si5 favoured", "150 to 475 °C": "no growth of Ir, with solid Ir3Si4 favoured", "500 °C": "no growth of Ir, with solid Ir3Si5 favoured", "525 °C": "no growth of Ir, with solid Ir3Si4 favoured", "550 to 575 °C": "no growth of Ir, with solid Ir3Si5 favoured", "600 °C": "no growth of Ir, with solid Ir3Si4 favoured", "625 °C": "no growth of Ir, with solid Ir3Si5 favoured", "650 °C": "no growth of Ir, with solid Ir3Si4 favoured"}, "°C": [100, 150, 200, 250, 300, 350, 400], "Ir in a cycle": [0, 0, 0, 0, 0, 0, 0], "Ir from the precursor alone, with no sink for its carbon": [0, 0.023, 0, 0, 0, 0, 0], "Ir from the precursor alone, if its residues can form solids, and its carbon graphite, with no barrier": [0, 0.011, 0, 0, 0, 0, 0], "still_changing_in_the_last_cycle": "75 °C", "C left in broken ligands by its first dose": [7.0, 11, 8.8, 10, 8.4, 6.4, 6.4], "at_400_°C_where_the_cycles_give_no_growth": {"left_on_each_nm2": {"Si*": 16, "CF*": 6.4, "C2*": 2.0}, "most_limiting_step": "The face is still slowly filling with C, of which the doses remove less than they bring."}}, "rev-vdW-DF2, if every adsorbate crowds every other": {"50 to 400 °C": "no growth of Ir, with solid C favoured", "425 to 650 °C": "no growth of Ir, with solid IrSi favoured"}}, "one_simulated_cycle": {"about": "Cycle 100 of rev-vdW-DF2's simulation at 400 °C, on each nm². Only the largest amounts are given.", "doses": [{"dose": "Ir(hfac)(CO)2", "gases_given_off_less_taken_up": {}, "left_after_its_purge": {"Si*": 17, "CF*": 8.0, "C2*": 1.2}}, {"dose": "SiH4", "gases_given_off_less_taken_up": {}, "left_after_its_purge": {"Si*": 17, "CF*": 8.0, "C2*": 1.2}}]}, "simulated_window_up_to_400_°C": {"rev-vdW-DF2": "none", "r²SCAN+rVV10": "none", "optB88-vdW": "none", "RPBE": "none", "agreement": "No functional has one.", "rev-vdW-DF2, if every adsorbate crowds every other": "none"}}